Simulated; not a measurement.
{"formula": "MgV2O4", "space_group": "Cm", "property": "a calculation that gave no result", "of": {"calculation": "piezoelectricity"}, "method": {"name": "piezoelectricity, for the crystal as relaxed in r²SCAN+U (U = 1 eV on V)", "program": "dft"}, "notes": ["Perturbation theory here doesn't take r²SCAN+U with spin. So this calculation moves atoms for the vibrations and the Born charges, and takes the electronic permittivity from HSE06, or failing that from PBEsol. It also repeats the whole in PBEsol, for comparison.", "The remaining notes are on the crystal's structure and ground state.", "In our tests on oxides, the gap in r²SCAN with a U missed measured ones by 0.5 eV on average, and was about as often too wide as too narrow.", "r²SCAN+U can choose the wrong magnetic order, or give one to a crystal that really has none.", "With a U, an order of the d orbitals can distort a crystal far more than it really does."], "structure": {"cell": {"a": 10.288, "b": 5.924, "c": 5.953, "beta": 124.63}, "sites": [["Mg", "2a", 0, 0, 0], ["Mg", "2a", 0.3761, 0, 0.1272], ["V", "2a", 0.0006, 0, 0.4926], ["V", "2a", 0.6218, 0, 0.8655], ["V", "4b", 0.2474, 0.2461, 0.4946], ["O", "2a", 0.243, 0, 0.2673], ["O", "2a", 0.2435, 0, 0.7252], ["O", "2a", 0.7518, 0, 0.2578], ["O", "2a", 0.7535, 0, 0.73], ["O", "4b", 0.0106, 0.2313, 0.2664], ["O", "4b", 0.4907, 0.2645, 0.7328]], "relaxed_in": "r²SCAN+U (U = 1 eV on V)", "starting_structure": "a calculated one from the Alexandria database"}, "ground_state": {"method": "r²SCAN+U", "program": "dft", "energy_above_hull_meV_per_atom": 38, "magnetic_order": "antiferromagnetic"}, "notes_on_the_results": {"notes": ["Under a small strain the magnetic atoms' orbitals changed their filling, so the response couldn't be followed.", "The remaining notes are on the crystal's structure and ground state.", "The crystal's structure is within 0.1 Å of space group R3m.", "The crystal's relaxation began in space group R3m with 14 atoms in the primitive cell, and didn't keep that symmetry.", "The crystal lies 38 meV per atom above another structure of this formula, one from the Materials Project in space group I4_1/a."]}, "run_times": {"this_calculation": ["r²SCAN+U finite-difference Γ-point phonons with their ground state (28 atoms, 81 k-points, spin-polarised): 36 min on 16 vCPUs (AMD EPYC).", "r²SCAN+U single point with Berry-phase polarisation, 58 runs (28 atoms, spin-polarised): from 52 s (6×6×6 k-mesh) to 6.0 min (7×7×7 k-mesh) on 16 vCPUs (AMD EPYC), summing to 3.0 h.", "HSE06 single point (28 atoms, 30 k-points, spin-polarised): 13 min on 16 vCPUs (AMD EPYC).", "HSE06 DFPT permittivity and Born charges with their ground state (28 atoms, 30 k-points, further k-points of its own for the field's response, spin-polarised): 14 min on 32 vCPUs (AMD EPYC).", "Together these used 68 vCPU-hours."]}}